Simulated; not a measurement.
{"formula": "Y3Zr4", "space_group": "P6_3/m", "property": "Bader charges", "method": {"name": "r²SCAN, with Bader's analysis of an all-electron density by linearised augmented plane waves (LAPW), on the structure that was relaxed by PAW", "program": "The DFT code, after a first analysis in the DFT code", "known_error": "LAPW is used since a first analysis by PAW showed a very flat density between the atoms. There a small change of the density can create, remove or multiply the electrons outside the atoms, and the DFT code warns that even a small error or strain can change an atom's charge by over 1 e. We give no figure for LAPW's own error, and these values are for one functional, one volume and one k-mesh, and for its default basis. A larger basis can still change or remove a faint maximum."}, "notes": ["Sites are numbered by element in the order of the structure's list, and are given only where an element's atoms differ by 0.05 e or more.", "A Bader charge is not an oxidation state: in a salt it's usually smaller, and in an alloy it also counts how the atoms share the space.", "Our own script averages the atoms' charges, and gives any maximum of the density on a bond between two like atoms of a non-metal or metalloid to those atoms.", "Electrons between the atoms, as in an electride, count as an atom's unless the density has a maximum there."], "structure": {"cell": {"a": 9.079, "c": 5.291}, "sites": [["Y", "6h", 0.0584, 0.2571, 0.25], ["Zr", "2c", "1/3", "2/3", 0.25], ["Zr", "6h", 0.499, 0.3921, 0.25]], "relaxed_in": "r²SCAN", "starting_structure": "a calculated one from the Open Quantum Materials Database"}, "values": {"mean_charges_e": {"Y": 0.79, "Zr": -0.59}, "charges_of_unlike_sites_e": {"Zr1": -0.23, "Zr2": -0.71}, "mean_basin_volumes_Å3": {"Y": 22.7, "Zr": 30.2}, "electrons_outside_the_atoms_per_formula_unit": 0.02}, "ground_state": {"method": "r²SCAN", "program": "dft", "energy_above_hull_meV_per_atom": 95, "magnetic_order": "none"}, "notes_on_the_results": {"notes": ["The density has maxima away from the nuclei, whose 0.02 electrons per formula unit belong to no atom.", "Those maxima are faint: on the way to a nearby nucleus the density falls by at most 0.0003%. The charges of a formula unit's atoms add up to the electrons outside the atoms, and so depend on them too.", "A run by PAW on the same build, with a cutoff of 700 eV, has 0.03 electrons per formula unit outside the atoms, and the same charges within 0.01 e."]}, "run_times": {"this_property": ["r²SCAN single point with Bader charges (14 atoms, 360 k-points): 26 s on 16 vCPUs (AMD EPYC).", "r²SCAN all-electron LAPW single point with Bader charges (14 atoms, 360 k-points): 4.9 min on 4 vCPUs (Intel Xeon).", "r²SCAN single point with Bader charges (14 atoms, 360 k-points, 700 eV cutoff): 2.0 min on 4 vCPUs (Intel Xeon).", "Together these used 35 vCPU-minutes."]}}